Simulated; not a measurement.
{"formula": "PrVO4", "space_group": "I4_1/amd", "property": "lattice thermal conductivity", "of": {"temperature_K": 300}, "method": {"name": "the phonons' Boltzmann equation with three-phonon, four-phonon and isotope scattering, and wave-like tunnelling between branches, on forces from r²SCAN", "program": "Our DFT code, phono3py 4.13 and FourPhonon 1.3, with our own scripts for the force constants", "known_error": "In our test of r²SCAN near 300 K on 44 crystals that are bonded in three dimensions, it lay typically 13% above single crystals' measured values and 50% above polycrystals', and one in ten was off by a factor of 2."}, "notes": ["The crystal is taken as perfectly ordered, and any mixing of its elements on one kind of site, as in a solid solution, would usually lower the conductivity, and greatly if their masses differ widely.", "The conductivity is a mean over directions, for the perfect lattice as it is at 0 K, whether or not that survives to this temperature.", "The force constants were fitted to the forces in 76 randomly displaced supercells, with Born charges found by perturbation theory in our DFT code with r²SCAN.", "The strongest bonds set the cubic forces' share, which says little of a loosely held atom.", "The carriers' medians are weighted by the heat that each mode carries, and that of the free path needn't be the product of the other two. These medians follow whichever modes still carry the heat, so more scattering can raise them.", "Branches are counted from the lowest at each wavevector.", "The phonons' mesh has 686 wavevectors, and a listed mode's share of the heat is that of all its equivalent wavevectors together. The modes nearest Γ also stand for the longer waves that the mesh misses, so their shares, and those of the lowest frequencies, depend on the mesh.", "Tunnelling between branches is in the conductivity, and is left out of the shares of the heat and of the medians.", "The 4f levels of Pr, which scatter phonons and hold heat in a real crystal, are left out.", "Wavevectors q are in the reciprocal axes of the conventional cell.", "Our tests of these vibrations against measurement had no crystal with a partly filled 4f shell in the core.", "The remaining notes are on the crystal's structure and ground state.", "Pr is calculated as trivalent, with its 4f electrons held in the core, so their moment and levels are left out. Its PAW file is pslibrary's, regenerated with an added f projector that was set by agreement with VASP.", "Pr's filled 4f level can really lie above the anions' bands, and narrow the gap greatly.", "The gap in r²SCAN is usually too narrow, unless a real 4f level lies inside it."], "caution": "Some of these results are doubtful; see the notes after them.", "structure": {"origin_choice": 2, "cell": {"a": 7.415, "c": 6.479}, "sites": [["Pr", "4a", 0, 0.75, 0.125], ["V", "4b", 0, 0.25, 0.375], ["O", "16h", 0, 0.0717, 0.2075]], "relaxed_in": "r²SCAN", "starting_structure": "a calculated one from the Materials Project"}, "values": {"conductivity_W_per_m_K": 9.3, "conductivity_by_axis_W_per_m_K": {"a": 8.3, "b": 8.3, "c": 11}, "isotopically_pure_conductivity_W_per_m_K": 9.4, "conductivity_in_100_nm_grains_W_per_m_K": 6.1, "conductivity_by_axis_within_one_100_nm_grain_W_per_m_K": {"a": 5.5, "b": 5.5, "c": 7.3}, "frequency_below_which_heat_is_carried_in_100_nm_grains_cm-1": {"50%": 73, "90%": 181}, "percent_of_heat_by_the_lowest_three_branches_in_100_nm_grains": 71, "lattice_thermal_diffusivity_mm2_per_s": 4.5, "isochoric_heat_capacity_MJ_per_m3_K": 2.09, "heat_carriers": {"median_free_path_nm": 46, "median_speed_km_per_s": 3.6, "median_lifetime_ps": 12, "percent_of_heat_capacity_that_carries_half_the_heat": 1.6}, "frequency_below_which_heat_is_carried_cm-1": {"50%": 62, "90%": 162}, "percent_of_heat_by_frequency_cm-1": {"0 to 50": 34, "50 to 100": 44, "100 to 150": 10, "150 to 200": 5, "200 to 250": 0, "250 to 300": 1, "300 to 350": 2, "over 350": 3}, "percent_of_heat_by_branch": {"1": 35, "2": 28, "3": 17, "4": 2, "5": 2, "6": 2, "7 to 36": 14}, "modes_that_carry_the_most_heat": [{"branch": 3, "at": "q = (1/7, 0, 1/7)", "equivalent_wavevectors": 8, "frequency_cm-1": 66, "speed_km_per_s": 6.9, "lifetime_ps": 15, "percent_of_heat": 3.5}, {"branch": 2, "at": "q = (1/7, 0, 0)", "equivalent_wavevectors": 4, "frequency_cm-1": 18, "speed_km_per_s": 2.8, "lifetime_ps": 150, "percent_of_heat": 3.0}, {"branch": 1, "at": "q = (1/7, 0, 1/7)", "equivalent_wavevectors": 8, "frequency_cm-1": 23, "speed_km_per_s": 2.7, "lifetime_ps": 83, "percent_of_heat": 2.9}, {"branch": 3, "at": "q = (1/7, 1/7, 1/7)", "equivalent_wavevectors": 8, "frequency_cm-1": 71, "speed_km_per_s": 6.4, "lifetime_ps": 16, "percent_of_heat": 2.8}, {"branch": 3, "at": "q = (1/7, 0, 0)", "equivalent_wavevectors": 4, "frequency_cm-1": 43, "speed_km_per_s": 6.5, "lifetime_ps": 22, "percent_of_heat": 2.3}, {"branch": 1, "at": "q = (2/7, 1/7, 1/7)", "equivalent_wavevectors": 16, "frequency_cm-1": 46, "speed_km_per_s": 4.3, "lifetime_ps": 18, "percent_of_heat": 2.2}, {"branch": 2, "at": "q = (1/7, 0, 1/7)", "equivalent_wavevectors": 8, "frequency_cm-1": 41, "speed_km_per_s": 4.3, "lifetime_ps": 24, "percent_of_heat": 2.1}, {"branch": 2, "at": "q = (2/7, 1/7, 0)", "equivalent_wavevectors": 8, "frequency_cm-1": 45, "speed_km_per_s": 5.7, "lifetime_ps": 18, "percent_of_heat": 2.0}], "heat_capacity_weighted_anharmonic_linewidth_percent_of_frequency": 2.0, "cubic_forces_at_classical_thermal_displacements_percent_of_harmonic": 14, "four_phonon_percent_of_heat_carrying_phonons_scattering": 7, "tunnelling_percent_of_conductivity": 3}, "ground_state": {"method": "r²SCAN", "program": "our DFT code", "energy_above_hull_meV_per_atom": 0, "magnetic_order_without_4f_moments": "none"}, "notes_on_the_results": {"notes": ["The conductivity would be 9% higher without four-phonon scattering, and 1% higher in the relaxation-time approximation.", "Our own correction for the longest sound waves, which phono3py's mesh samples poorly, gives 11% of the conductivity.", "The grains' walls are taken to scatter every phonon. The conductivity in grains includes 0.29 W/(m K) of tunnelling, which was calculated again with the walls' scattering added to the modes' widths. The values by axis within one grain include tunnelling.", "Tunnelling isn't calculated again for the mean values without four-phonon scattering and with one isotope of each element, but is held at 0.29 W/(m K).", "By the fitted force constants, the lowest optical mode at Γ is 83 cm⁻¹, moving the atoms mostly perpendicular to c, with 100% of its kinetic energy on O; and the lowest mode of the waves that double the cell, at the zone-boundary point q = (0, 0, 1), is 35 cm⁻¹, moving the atoms mostly perpendicular to c, with 60% of its kinetic energy on Pr, 21% on O and 18% on V. Under 40 cm⁻¹ the fit can be off by tens of cm⁻¹, and can hide a weak instability. A mode can be low because its atoms are heavy, so these shares needn't show which atom is held most loosely.", "A separate calculation of its harmonic spectrum, by frozen waves, found no imaginary mode at its own wavevectors.", "The remaining notes are on the crystal's structure and ground state.", "Learned potentials relaxed some other structures of this formula and put them higher, and DFT didn't calculate them, so one may still be lower."]}, "run_times": {"this_property": ["Drawing of randomly displaced supercells: 1 s on 4 vCPUs (Intel Xeon).", "Our DFT code, r²SCAN single point, 58 runs: from 13 s (36 atoms, 4 k-points) to 30 s (60 atoms, 4 k-points) on 4 vCPUs (AMD EPYC), summing to 21 min.", "Our DFT code, r²SCAN single point, 22 runs: from 8 s (48 atoms, 2×2×2 k-mesh) to 21 s (60 atoms, 2×2×2 k-mesh) on 16 vCPUs, summing to 4.9 min.", "Our DFT code, r²SCAN DFPT permittivity and Born charges with their ground state (12 atoms, 45 k-points): 78 s on 4 vCPUs (AMD EPYC).", "phono3py and FourPhonon, phonon Boltzmann transport with three-phonon scattering and randomly sampled four-phonon processes, after a fit of force constants to given forces (12 atoms, 686 three-phonon q-points): 2.5 min on 16 vCPUs (Intel Xeon).", "Together these used 3.5 vCPU-hours."]}}